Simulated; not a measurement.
{"formula": "K6RuF12", "space_group": "R-3", "property": "magnetic ground state among collinear orders", "method": {"name": "r²SCAN", "program": "dft", "known_error": "On oxides and halides that come out as metals without a U in our tests, it told rightly whether a magnet has a net moment or is an antiferromagnet in 25 of 44, and gave moments to 32 of 38 that have no magnetic order. Its competing phases and elements may have used any of our builds. Put on one zero, their energies agreed within 0.13 meV per atom in nine of ten, but about one magnetic run in fifty ended in another state."}, "notes": ["The moments are spins alone, and a site's is that within a sphere whose radius is about 0.4 of its atom's shortest bond. That holds only a third to three quarters of a 4d or 5d ion's spin.", "A label such as F1 counts that element's sites, in the structure's order.", "Without a U, r²SCAN can turn an insulating oxide or halide with moments into a metal.", "r²SCAN can give a metal moments that are too large, or that the real one lacks, and can choose the wrong order."], "caution": "Some of these results are doubtful; see the notes after them.", "structure": {"cell": {"a": 11.34, "c": 10.571}, "sites": [["K", "18f", 0.0344, 0.2407, 0.6393], ["Ru", "3a", 0, 0, 0], ["F", "18f", 0.0297, 0.2311, 0.3953], ["F", "18f", 0.0304, 0.1483, 0.8993]], "relaxed_in": "r²SCAN", "starting_structure": "a calculated one from the Alexandria database"}, "values": {"magnetic_order": "ferromagnetic", "kind_of_order_is_decided_in_this_method": true, "net_moment_μB_per_formula_unit": 4.0, "magnetisation_T": 0.12, "site_moments_μB": {"Ru": 1.63, "F1": 0.17, "F2": 0.12}, "spin_polarisation_at_fermi_level_percent": -100, "whole_band_gap_of_the_insulating_spin_eV": 3.65, "list_of_orders": [{"order": "parallel spins", "energy_meV_per_magnetic_atom": 0}, {"order": "spins opposed in all of the Ru–Ru pairs at 7.44 Å", "energy_meV_per_magnetic_atom": 6.7}, {"order": "spins opposed in 1/6 of the Ru–Ru pairs at 7.44 Å", "energy_meV_per_magnetic_atom": 24}, {"order": "spins opposed in 1/3 of the Ru–Ru pairs at 7.44 Å", "energy_meV_per_magnetic_atom": 49}]}, "ground_state": {"method": "r²SCAN", "program": "dft", "energy_above_hull_meV_per_atom": 68}, "notes_on_the_results": {"notes": ["By their coarse meshes of k-points, the list's energies can be several meV off.", "The polarisation is averaged over about 0.1 eV, and is negative since it favours the minority spin.", "This is the lowest state found from eight collinear starts. The list's distances and energies, per Ru, are from rougher runs with fewer k-points, on the structure relaxed from parallel spins. With the full k-points, and relaxed only where that promised a gain, the best other state lies 6.7 meV per Ru higher. The list leaves out further states, from +50 up.", "The Ru ions lie on a symmetry axis and, by a rough count from the net moment, may have their d level partly filled. Uniform strains that split it led to no clearly lower state, but no run started from a Jahn–Teller distortion that alternates from ion to ion. So r²SCAN could have missed a gap that needs such a distortion, or an order of the orbitals or charges.", "The ground state's Fermi level lies less than 0.1 eV below a gap of about 1.0 eV, with 1 hole between them for every 19 atoms. It is a half-metal, with its gap in the majority spin.", "The ground state leaves out spin–orbit coupling, which is strong on Ru, and can change or remove the moments, and with them the order and any gap."]}}